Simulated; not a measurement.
{"formula": "Cu4CrSe4", "space_group": "I-42m", "property": "orbital make-up of the electronic states", "method": {"name": "r²SCAN, with Löwdin's projections of the states", "program": "our DFT code", "known_error": "In our tests on 61 crystals, our DFT code and VASP agreed within 0.05 eV on a centre and 1 point on a share nine times in ten, but another choice of orbitals often changes a share by 10 to 60% of itself, and typically moves a centre by 0.1 eV, or by 0.3 for an early metal's d and 0.7 for a metal's p."}, "notes": ["Our DFT code projects the states on free atoms' orbitals, made orthogonal by Löwdin's method, and our own script averages over energy, so counts and shares are approximate.", "A shell's centre is the mean energy of the middle 80% of its filled states, over all its element's atoms, and its marks are the means around their 10% and 90% points. Its count includes its share of the bonds, so a formally empty shell has one too.", "Energies are from the Fermi level, and states are counted down to −12 eV, or −17 for Cr 3d and Se 4p. A shell may have gaps between its marks, so its centre is a mean and needn't be a level. Weight in a distant band can pull a mark far out, and the centre too.", "Densities of states are of both spins, and are converged to about 5%, except beside narrow peaks and in dips. Those at the Fermi level are averaged over about 0.1 eV, so beside a steep edge they take in its tail.", "The rest of the states lies in shells that aren't named, such as most elements' outer s, or in no orbital, as between the atoms. Most metals' empty p shells aren't projected on, so their neighbours' counts and shares take in part of that weight.", "These states are calculated without spin–orbit coupling, which would split Se 4p.", "The remaining notes are on the crystal's structure and ground state.", "r²SCAN can give a metal moments that are too large, or that the real one lacks, and can choose the wrong order."], "values": {"filled_shells": {"Cu 3d": {"electrons_per_atom": 9.7, "centre_eV": -2.47, "lower_mark_eV": -4.2, "upper_mark_eV": -1.3}, "Cr 3d": {"electrons_per_atom": 5.0, "centre_eV": -2.24, "lower_mark_eV": -5.2, "upper_mark_eV": -0.3}, "Se 4p": {"electrons_per_atom": 4.8, "centre_eV": -3.88, "lower_mark_eV": -5.7, "upper_mark_eV": -0.8}}, "states_at_the_fermi_level_per_eV_per_atom": 0.32, "mean_states_per_eV_per_atom_in_ranges_from_the_fermi_level": {"−1.5 to 0 eV": 0.82, "−0.3 to 0 eV": 0.48, "0 to 0.3 eV": 0.29, "0 to 1.5 eV": 0.22}, "shares_at_the_fermi_level_percent": {"Cr 3d": 37, "Se 4p": 34, "Cu 3d": 21, "the rest": 8}, "states_at_the_fermi_level_per_eV_per_atom_of_its_element": {"Cu 3d": 0.15, "Cr 3d": 1.05, "Se 4p": 0.24}}, "structure": {"cell": {"a": 5.578, "c": 11.234}, "sites": [["Cu", "4c", 0, 0.5, 0], ["Cu", "4e", 0, 0, 0.2461], ["Cr", "2a", 0, 0, 0], ["Se", "8i", 0.2502, 0.2502, 0.1252]], "relaxed_in": "r²SCAN", "starting_structure": "a calculated one from the Alexandria database"}, "ground_state": {"method": "r²SCAN", "program": "our DFT code", "energy_above_hull_meV_per_atom": 89, "magnetic_order": "ferromagnetic"}, "notes_on_the_results": {"notes": ["Within 1.5 eV of the Fermi level the density of states, per eV and atom and averaged over about 0.1 eV, is highest (1.29) at the lower end of that range. Within 1.5 eV of the Fermi level it is lowest (0.000) at the upper end of that range."]}, "run_times": {"this_property": ["Our DFT code, r²SCAN single point with density of states (9 atoms, 7×7×7 k-mesh, 13×13×13 k-mesh for the density of states, spin-polarised): 77 s on 16 vCPUs (AMD EPYC)."]}}